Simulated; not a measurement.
{"formula": "Zn2InO2(PO4)", "space_group": "C2/c", "property": "Seebeck coefficient against doping and temperature", "of": {"carriers": "electrons"}, "method": {"name": "Boltzmann equation at a constant relaxation time, on r²SCAN's bands with spin–orbit coupling", "program": "The DFT code and BoltzTraP2 26.3.1", "known_error": "In our only tests with gaps over 1 eV in r²SCAN, on three oxides and TiCoSb, whose gaps reach 2.2 eV, it fell short of all 14 measured coefficients, typically by a third."}, "notes": ["BoltzTraP2 interpolated the bands from 212 k-points that symmetry leaves distinct, and misses further points near the edges by about 1 meV.", "Each mass is that of one parabolic band with as many electrons and the same conductivity or Seebeck coefficient.", "The values without an axis are for grains of all orientations side by side. In so low a symmetry the axes are the conductivity's principal ones, which are found anew at each doping and temperature.", "While one sign of carrier conducts, the coefficient depends on how the relaxation time changes with energy, and not on its length. The second set of values has scattering in proportion to the density of states, which in doped crystals missed measurements by more, nearly always falling short, and sometimes had the wrong sign.", "The highest power factor is sought among the dopings of 10¹⁷ to 10²¹ per cm³ that give the coefficient the carriers' own sign, and leave the Fermi level within 0.5 eV of the gap.", "Doping only moves the Fermi level in the static crystal's bands, which is crude at 10²¹ per cm³. Phonon drag and polarons are left out, and whether the crystal can be so doped or so heated isn't calculated.", "The remaining notes are on the crystal's structure and ground state.", "The gap in r²SCAN is typically 20 to 30% too narrow, by our tests."], "caution": "Some of these results are doubtful; see the notes after them.", "values": {"net_doping_per_cm3": [1e+18, 1e+19, 1e+20, 1e+21], "seebeck_coefficient_microvolt_per_K": {"300 K": [-357, -171, -49, null], "600 K": [-447, -253, -93, null], "900 K": [-501, -305, -130, null]}, "seebeck_coefficient_with_scattering_by_density_of_states_microvolt_per_K": {"300 K": [-307, -131, -29, null], "600 K": [-397, -206, -59, null], "900 K": [-449, -255, -88, null]}, "seebeck_coefficient_by_axis_microvolt_per_K": {"best conducting": {"300 K": [-357, -171, -49, null], "600 K": [-447, -253, -93, null], "900 K": [-500, -305, -130, null]}, "second": {"300 K": [-357, -171, -49, null], "600 K": [-447, -254, -93, null], "900 K": [-501, -305, -130, null]}, "third": {"300 K": [-356, -171, -49, null], "600 K": [-447, -253, -93, null], "900 K": [-501, -305, -130, null]}}, "conductivity_over_relaxation_time_1e18_per_ohm_m_s": {"300 K": [0.08, 0.79, 7.4, null], "600 K": [0.077, 0.77, 7.2, null], "900 K": [0.075, 0.74, 7.1, null]}, "conductivity_over_relaxation_time_by_axis_1e18_per_ohm_m_s": {"best conducting": {"300 K": [0.082, 0.81, 7.5, null], "600 K": [0.079, 0.79, 7.4, null], "900 K": [0.077, 0.76, 7.2, null]}, "second": {"300 K": [0.079, 0.78, 7.3, null], "600 K": [0.077, 0.76, 7.2, null], "900 K": [0.074, 0.74, 7.0, null]}, "third": {"300 K": [0.079, 0.78, 7.3, null], "600 K": [0.076, 0.76, 7.1, null], "900 K": [0.074, 0.73, 7.0, null]}}, "fermi_level_above_the_conduction_band_bottom_eV": {"300 K": [-0.04, 0.04, 0.22, null], "600 K": [-0.14, -0.01, 0.2, null], "900 K": [-0.26, -0.07, 0.19, null]}, "conductivity_mass_in_electron_masses": {"300 K": [0.35, 0.36, 0.38, null], "600 K": [0.36, 0.37, 0.39, null], "900 K": [0.38, 0.38, 0.4, null]}, "seebeck_mass_in_electron_masses": {"300 K": [0.34, 0.35, 0.35, null], "600 K": [0.35, 0.35, 0.36, null], "900 K": [0.35, 0.35, 0.36, null]}, "highest_power_factor_over_relaxation_time_1e10_W_per_m_K2_s": {"300 K": 2.4, "600 K": 6.7, "900 K": 12}, "doping_at_that_power_factor_per_cm3": {"300 K": 2e+19, "600 K": 5e+19, "900 K": 9e+19}, "seebeck_coefficient_at_that_power_factor_microvolt_per_K": {"300 K": -134, "600 K": -134, "900 K": -138}, "gap_of_these_bands_eV": 2.8}, "structure": {"cell": {"a": 11.473, "b": 6.41, "c": 6.545, "beta": 105.05}, "sites": [["Zn", "8f", 0.2326, 0.0837, 0.1397], ["In", "4e", 0, 0.8083, 0.25], ["P", "4e", 0, 0.3308, 0.25], ["O", "8f", 0.039, 0.1817, 0.0942], ["O", "8f", 0.1018, 0.4732, 0.3688], ["O", "8f", 0.1861, 0.1319, 0.8147]], "relaxed_in": "r²SCAN", "starting_structure": "a calculated one from the Alexandria database"}, "ground_state": {"method": "r²SCAN", "program": "dft", "energy_above_hull_meV_per_atom": 36, "magnetic_order": "none"}, "notes_on_the_results": {"notes": ["The bands have a gap of 2.80 eV, against a gap of 2.80 eV without spin–orbit coupling.", "Within 0.3 eV of their bottom, the conduction bands have minima at Γ (one valley).", "A null Seebeck coefficient at one doping is where the Fermi level would lie over 0.5 eV beyond the gap, which wasn't calculated."]}, "run_times": {"this_property": ["r²SCAN+SOC single point with band energies, 3 runs (20 atoms, 48 k-points): from 19 s (bands at 48 k-points) to 42 s (bands at 149 k-points) on 16 vCPUs, summing to 85 s.", "BoltzTraP2, band interpolation and Boltzmann transport (20 atoms, 11 bands, 212 irreducible k-points): 5 s on 4 vCPUs (Intel Xeon).", "BoltzTraP2, band interpolation and search for valleys (20 atoms, 11 bands, 212 irreducible k-points): 3 s on 4 vCPUs (Intel Xeon).", "Together these used 23 vCPU-minutes."]}}